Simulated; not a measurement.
{"formula": "CaSiAs2", "space_group": "I-42d", "property": "Raman spectrum", "method": {"name": "harmonic modes at Γ, from force constants, Born charges and Raman tensors by perturbation theory in r²SCAN, with Placzek's formula for a powder's areas at 532 nm and 300 K, off resonance", "program": "The DFT code, with our own scripts for the modes, their symmetries and their areas", "known_error": "In our tests on 40 insulators, half of 110 measured Raman lines were met within 1.4%, and nine in ten within 7%; the line of largest area was the one that is measured strongest in 8 of 10 crystals (whose spectra we took from memory), and no efficiency was set against a measured one."}, "notes": ["Strongest means of largest area. Widths aren't calculated, and a narrow line may stand taller.", "Only a few kinds of bond are examined in naming a mode's motion, so it may also stretch others.", "Stability away from Γ wasn't calculated.", "The remaining notes are on the crystal's structure and ground state.", "The gap in r²SCAN is typically 20 to 30% too narrow, by our tests."], "caution": "Some of these results are doubtful; see the notes after them.", "structure": {"cell": {"a": 6.816, "c": 8.319}, "sites": [["Ca", "4a", 0, 0, 0], ["Si", "4b", 0, 0, 0.5], ["As", "8d", 0.322, 0.25, 0.125]], "relaxed_in": "r²SCAN", "starting_structure": "a calculated one from the Alexandria database"}, "values": {"lines_allowed_by_symmetry": 13, "strongest_line_cm-1": 143, "strongest_line_percent_of_area": 24, "strongest_line_efficiency_1e-9_per_cm_per_sr": 1100, "total_efficiency_1e-9_per_cm_per_sr": 4700, "lines": [{"frequency_cm-1": 51, "symmetry": "B2", "area_percent_of_strongest": 26, "kinetic_energy_and_motion": "Ca 81%, As 16%"}, {"frequency_cm-1": 79, "symmetry": "E", "area_percent_of_strongest": 4, "kinetic_energy_and_motion": "As 92%"}, {"frequency_cm-1": 88, "symmetry": "B1", "area_percent_of_strongest": 65, "kinetic_energy_and_motion": "Ca 94%"}, {"frequency_cm-1": 133, "symmetry": "E", "area_percent_of_strongest": 73, "kinetic_energy_and_motion": "As 58%, Ca 26%, Si 15%"}, {"frequency_cm-1": 143, "symmetry": "B2", "area_percent_of_strongest": 100, "kinetic_energy_and_motion": "As 80%, Si 20%"}, {"frequency_cm-1": 177, "symmetry": "E", "area_percent_of_strongest": 6, "kinetic_energy_and_motion": "Ca 83%"}, {"frequency_cm-1": 190, "symmetry": "A1", "area_percent_of_strongest": 87, "kinetic_energy_and_motion": "As 100%"}, {"frequency_cm-1": 204, "symmetry": "E", "area_percent_of_strongest": 4, "kinetic_energy_and_motion": "Ca 65%, As 29%"}, {"frequency_cm-1": 208, "symmetry": "B1", "area_percent_of_strongest": "<1", "kinetic_energy_and_motion": "As 83%"}, {"frequency_cm-1": 340, "symmetry": "B2", "area_percent_of_strongest": 14, "kinetic_energy_and_motion": "Si 64%, As 36%; stretches Si–As"}, {"frequency_cm-1": 347, "symmetry": "B1", "area_percent_of_strongest": 12, "kinetic_energy_and_motion": "Si 88%; stretches Si–As"}, {"frequency_cm-1": 404, "symmetry": "E", "area_percent_of_strongest": 2, "kinetic_energy_and_motion": "Si 79%, As 21%; stretches Si–As"}, {"frequency_cm-1": 413, "symmetry": "E", "area_percent_of_strongest": 21, "kinetic_energy_and_motion": "Si 84%, As 16%; stretches Si–As"}], "optical_modes_by_where_symmetry_allows_them": {"Raman": "A1 + 3B1", "Raman and infrared": "3B2 + 6E", "neither Raman nor infrared": "2A2"}, "mean_electronic_permittivity": 9.46}, "ground_state": {"method": "r²SCAN", "program": "dft", "energy_above_hull_meV_per_atom": 73, "magnetic_order": "none"}, "notes_on_the_results": {"notes": ["The line at 190 cm⁻¹ is 87% as strong as the strongest, so a small error could make them change places.", "In the vibration at 143 cm⁻¹, with the largest move of an atom taken as 0.1 Å, the first-order changes of length include −0.06 to +0.06 Å for Ca–As (2.97 Å long).", "With a least direct gap of only 1.80 eV in r²SCAN, the Raman strengths are rough, and in our test a gap of 1.2 eV gave ZnO the wrong strongest line. They grow fast as a gap narrows, so any error in the gap shows in them, and a laser of 2.33 eV that is near the real gap, or above it, gives other strengths, by resonance.", "Polar modes are given at their transverse frequencies, with only the Raman area that is scattered within about 15 cm⁻¹ of those. Their longitudinal and oblique waves scatter at other frequencies, up to 438 cm⁻¹, and are left out of the lines, the total and the shares.", "The remaining notes are on the crystal's structure and ground state.", "In a separate calculation of its elastic constants at 0 K, a strain lowered the structure's energy, so it came out mechanically unstable. These values are for it undistorted."]}, "run_times": {"this_property": ["r²SCAN DFPT Γ-point phonons, permittivity and Born charges with their ground state (8 atoms, 72 k-points, further k-points of its own for the field's response): 23 s on 16 vCPUs (AMD EPYC).", "r²SCAN DFPT Γ-point phonons with their ground state (8 atoms, 7×7×7 k-mesh): 42 s on 16 vCPUs (Intel Xeon).", "r²SCAN DFPT Raman tensors and χ⁽²⁾ with their ground state (8 atoms, 4×4×4 k-mesh, 6×6×6 k-mesh for the density and further k-points of its own for the field's response): 54 s on 16 vCPUs (Intel Xeon).", "Together these used 32 vCPU-minutes."]}}